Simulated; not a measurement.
{"formula": "V0.5Sn0.5O2", "space_group": "Pmma", "property": "random alloy", "of": {"alloy": "V1-xSnxO2", "x": 0.5}, "method": {"name": "r²SCAN+U (U = 1 eV on V) on a special quasirandom cell of 48 atoms, at 0 K and without the entropy of mixing; the gap is HSE06's without spin–orbit coupling, from that cell's highest filled level to its lowest empty one", "program": "The DFT code, and icet 4.0 for the arrangement", "known_error": "In our tests on seven magnetic oxides of Ti or V, HSE06's gap was 0.9 to 2.2 eV wider than the measured one."}, "notes": ["The gap is that of one small arrangement, whose outermost levels may lie on a few atoms, so it can differ in a larger cell.", "HSE06 can hold up the moments of an open d shell, and open a false gap in a compound that is really a metal, or make a real gap far too wide.", "r²SCAN+U can choose the wrong magnetic order for an end member, or give one to a crystal that really has none.", "The distances are means over each shared site's 6 nearest atoms.", "V is spread evenly over 2 kinds of site, though real atoms may prefer one.", "The formation energy is relative to grey Sn, V's fitted energy and O₂'s fitted energy."], "caution": "Some of these results are doubtful; see the notes after them.", "structure": {"cell": {"a": 6.494, "b": 3.105, "c": 6.537}, "sites": [[{"V": 0.5, "Sn": 0.5}, "2e", 0.25, 0, 0.2406], [{"V": 0.5, "Sn": 0.5}, "2f", 0.25, 0.5, 0.7428], ["O", "2e", 0.25, 0, 0.5521], ["O", "2e", 0.25, 0, 0.9455], ["O", "4j", 0.0529, 0.5, 0.2491]], "relaxed_in": "r²SCAN+U", "starting_structure": "one between the relaxed VO2 and SnO2, both begun in the structure of VO2, which is a calculated one from the Materials Project"}, "values": {"band_gap_eV": 2.19, "mixing_energy_meV_per_atom": 32.6, "interaction_parameter_eV_per_shared_site": 0.391, "formation_energy_eV_per_atom": -2.18, "net_spin_moment_μB_per_atom": 0.17, "mean_sizes_of_spin_moments_in_atomic_spheres_μB": {"V": 0.83}, "density_g_per_cm3": 5.89, "volume_Å3_per_atom": 10.99, "volume_above_vegards_law_percent": 0.5, "mean_nearest_neighbour_distances_Å": {"V–O": 1.96, "Sn–O": 2.05}}, "ground_state": {"method": "r²SCAN+U", "program": "dft", "energy_above_hull_meV_per_atom": 33}, "notes_on_the_results": {"notes": ["The cell's spins were started in the ferromagnetic order that was found for VO2, with its ions' orbitals filled as in the end members. No other start was tried, so a lower state may exist, and a real alloy's spins may be disordered. The mixing energy is taken from each end member's own lowest state, which for SnO2 has no moments.", "A U can give moments to a compound with one d electron that really has none, as it does the metal SrVO₃, and VO₂, whose ions really pair. An end member here has similarly small moments, so the alloy's values may share that doubt.", "The structure is the supercell's average, in VO2's symmetry, and the atoms lie up to 0.16 Å from its sites. A learned potential took the relaxation's first steps, and DFT finished it.", "Another structure of this formula, one from the Materials Project in space group Cmmm, lies 9 meV per atom below the crystal. That structure has a formation energy of −2.189 eV per atom and 10.9 Å³ per atom, and is listed with 6 atoms in its primitive cell. On its own mesh of k-points, that structure's gap is 1.2 eV in r²SCAN+U (a full calculation may find another magnetic order, and a gap that differs by about 1 eV)."]}, "run_times": {"this_property": ["r²SCAN+U single point, 25 runs: from 2 s (6 atoms, 300 k-points, light settings) to 67 s (24 atoms, 100 k-points, spin-polarised, light settings) on 4 vCPUs, summing to 8.5 min.", "r²SCAN+U single point, 8 runs (spin-polarised): from 7 s (24 atoms, 80 k-points, light settings) to 4.8 min (48 atoms, 72 k-points) on 16 vCPUs, summing to 6.7 min.", "r²SCAN+U search for the lowest filling of the orbitals, 2 runs (spin-polarised, light settings): 24 s (24 atoms, 18 k-points) and 33 s (6 atoms, 54 k-points) on 4 vCPUs (AMD EPYC).", "r²SCAN+U relaxation, 3 runs (6 atoms): from 16 s (648 k-points, 6 steps) to 26 s (300 k-points, spin-polarised, 7 steps) on 4 vCPUs (AMD EPYC), summing to 60 s.", "r²SCAN+U relaxation, 4 runs (spin-polarised): from 27 s (12 atoms, 160 k-points, 6 steps) to 13 min (48 atoms, 50 k-points, 6 steps) on 16 vCPUs (AMD EPYC), summing to 18 min.", "r²SCAN+U single point with band energies, 4 runs (spin-polarised): from 15 s (12 atoms, 330 k-points, bands at 197 k-points) to 11 min (48 atoms, 72 k-points, bands at 148 k-points) on 16 vCPUs (AMD EPYC), summing to 17 min.", "r²SCAN+U single point with band energies (12 atoms, 330 k-points, bands at 7 k-points, spin-polarised): 56 s on 4 vCPUs (AMD EPYC).", "The learned potential PET-MAD, first guess at the structure, which DFT may not use (24 atoms): 10 s on 4 vCPUs (Intel Xeon).", "r²SCAN single point, 4 runs: from 5 s (6 atoms, 504 k-points) to 71 s (24 atoms, 40 k-points, spin-polarised) on 4 vCPUs (AMD EPYC), summing to 2.9 min.", "r²SCAN relaxation, 2 runs (24 atoms, 36 k-points): 11 s (4 steps) and 22 s (7 steps) on 16 vCPUs (AMD EPYC).", "r²SCAN relaxation, 2 runs (24 atoms): 20 s (20 k-points, 2 steps) and 1.8 min (36 k-points, 9 steps) on 4 vCPUs (AMD EPYC).", "r²SCAN single point with band energies, 2 runs (6 atoms, 504 k-points): 5 s (bands at 3 k-points) and 8 s (bands at 93 k-points) on 4 vCPUs (AMD EPYC).", "The learned potential PET-OMat, relaxations of the shaken end members, with the choice of their supercell (48 atoms): 15 s on 4 vCPUs (Intel Xeon).", "icet and the learned potential PET-OMat, search for a special quasirandom structure, and its relaxation to start DFT from (48 atoms): 29 s on 4 vCPUs (AMD EPYC).", "r²SCAN+U relaxation, unconverged (48 atoms, 50 k-points, spin-polarised, 6 steps): 13 min on 16 vCPUs (AMD EPYC).", "HSE06 single point with band energies (48 atoms, 16 k-points, bands at 4 k-points, spin-polarised): 16 min on 32 vCPUs (AMD EPYC).", "Together these used 25 vCPU-hours.", "Its runs, timed or not, include those on its pure end members."]}}